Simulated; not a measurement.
{"formula": "CsFe2PuCl8", "space_group": "C2", "property": "magnetic ground state among collinear orders", "method": {"name": "r²SCAN+U+rVV10 (U = 2.5 eV on Fe)", "program": "dft", "known_error": "On oxides and halides with a U in our tests, it told rightly whether a magnet has a net moment or is an antiferromagnet in 158 of 184, missed measured ordered moments by 0.3 μB on average, and gave an order to 10 of 11 that really have none."}, "notes": ["The moments are spins alone, and a site's is that within a sphere whose radius is about 0.4 of its atom's shortest bond.", "A label such as Cl4 counts that element's sites, in the structure's order.", "The values with spin–orbit coupling rest on a further run, with no atom moved and the spins started along c. All the others leave it out. A small change in an actinide's spin doesn't show that the coupling matters little.", "A partly filled 5f shell has several states in r²SCAN, and a calculation can end in one that is up to 0.1 eV per atom above the lowest, with another gap and another ranking of the magnetic orders.", "The moments on plutonium are the spins alone, without the orbital moment, which opposes the spin and is usually as large or larger. The real moments on plutonium, and their order, may be quite different, or they may vanish. With five 5f electrons plutonium's real moment is about 1 μB at most, and with six it is zero, so a larger spin here doesn't mean a larger real moment.", "r²SCAN puts the filled 5f levels of plutonium too high and the empty ones too low, so the real gap may be much wider than r²SCAN's, as it was by 1.5 to 2 eV in our tests of three dioxides.", "With spin–orbit coupling a gap in r²SCAN+U+rVV10 is usually too narrow, so it needn't be nearer the real one than the gap without.", "With a U, an order of the d orbitals can distort a crystal far more than it really does."], "caution": "Some of these results are doubtful; see the notes after them.", "values": {"magnetic_order": "ferrimagnetic", "kind_of_order_is_decided_in_this_method": false, "net_moment_μB_per_formula_unit": 3.0, "magnetisation_T": 0.096, "site_moments_μB": {"Fe": 3.45, "Pu": -4.7, "Cl4": 0.05, "Cl3": 0.06, "Cl2": 0.04, "Cl1": 0.04}, "with_spin_orbit": {"sizes_of_spin_moments_μB": {"Fe": 3.45, "Pu": 4.53}, "net_spin_moment_μB_per_formula_unit": 3.14}, "without_it_on_the_same_k_points": {"sizes_of_spin_moments_μB": {"Fe": 3.45, "Pu": 4.7}, "net_spin_moment_μB_per_formula_unit": 3.0}, "list_of_orders": [{"order": "spins opposed in all of the Fe–Pu pairs at 4.21 Å, all at 4.47 Å and all of the Fe–Fe pairs at 5.66 Å", "energy_meV_per_magnetic_atom": -2.7}, {"order": "the ground state's order (spins opposed in all of the Fe–Pu pairs at 4.21 Å, all at 4.47 Å and none of the Fe–Fe pairs at 5.66 Å)", "energy_meV_per_magnetic_atom": -2.7}, {"order": "spins opposed in half of the Fe–Pu pairs at 4.21 Å, half at 4.47 Å and none of the Fe–Fe pairs at 5.66 Å", "energy_meV_per_magnetic_atom": -2.1}, {"order": "parallel spins", "energy_meV_per_magnetic_atom": 0}]}, "structure": {"cell": {"a": 10.172, "b": 7.199, "c": 10.081, "beta": 99.58}, "sites": [["Cs", "2a", 0, 0, 0], ["Fe", "4c", 0.1111, 0.4896, 0.2769], ["Pu", "2b", 0, 0.9929, 0.5], ["Cl", "4c", 0.0328, 0.7451, 0.7099], ["Cl", "4c", 0.0408, 0.2396, 0.709], ["Cl", "4c", 0.1752, 0.4694, 0.0767], ["Cl", "4c", 0.2324, 0.4877, 0.4958]], "relaxed_in": "r²SCAN+U+rVV10 (U = 2.5 eV on Fe)", "starting_structure": "a calculated one from the Alexandria database"}, "ground_state": {"method": "r²SCAN+U+rVV10", "program": "dft", "energy_above_hull_meV_per_atom": 108}, "notes_on_the_results": {"notes": ["By their coarse meshes of k-points, the list's energies can be several meV off.", "The crystal's relaxation began in space group C2/m with 12 atoms in the primitive cell, and didn't keep that symmetry.", "The magnetic order is undecided, since the lowest states are too close to rank with confidence. One of them has opposed spins and no net moment, and the values are for another. Spins are opposed in all of the Fe–Pu pairs at 4.21 Å and in all at 4.47 Å.", "No state is clearly lower than this one, of those found from 16 collinear starts. The list's distances and energies, per Fe or Pu atom, are from rougher runs with fewer k-points, on the structure relaxed from parallel spins. With the full k-points, and relaxed only where that promised a gain, this state lies 2.7 meV per Fe or Pu atom below parallel spins. Relaxing this order promised next to no gain, so its structure is the one to which the parallel start relaxed. The list leaves out further states, from −2.0 up.", "The electrons with a U may settle in several states, and this is the lowest that a search found in this cell. The orbitals with a U have less symmetry than the starting structure, and the atoms were free to follow."]}}